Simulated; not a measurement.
{"formula": "PdSBrCl", "space_group": "P-1", "property": "Bader charges", "method": {"name": "r²SCAN+rVV10, with Bader's analysis of the density", "program": "our DFT code", "known_error": "In our tests on over 100 crystals, our DFT code's and VASP's mean charges of an element differed by 0.01 e in the median, and by about 0.3 e at most, in perchlorates, where our DFT code's match a calculation with all the electrons."}, "notes": ["A Bader charge is not an oxidation state: in a salt it's usually smaller, and in an alloy it also counts how the atoms share the space.", "Our own script averages the atoms' charges, and gives any maximum of the density on a bond between two like atoms of a non-metal or metalloid to those atoms.", "The remaining notes are on the crystal's structure and ground state.", "In our tests on compounds of Rh, Ir, Pd, Pt or Au with oxygen or a halogen, the gap in r²SCAN+rVV10 was typically 30 to 50% narrower than HSE06's, which may itself be too wide."], "structure": {"cell": {"a": 4.02, "b": 6.502, "c": 7.931, "alpha": 69.07, "beta": 78.87, "gamma": 78.23}, "sites": [["Pd", "2i", 0.2545, 0.2556, 0.0001], ["S", "2i", 0.1284, 0.4849, 0.1701], ["Br", "2i", 0.1708, 0.7034, 0.5742], ["Cl", "2i", 0.3878, 0.0368, 0.802]], "relaxed_in": "r²SCAN+rVV10", "starting_structure": "a calculated one, made by putting other elements into a structure from the Materials Project or the Crystallography Open Database and relaxing it with the learned potential PET-OMat"}, "values": {"mean_charges_e": {"Pd": 0.53, "S": -0.03, "Br": -0.04, "Cl": -0.46}, "mean_basin_volumes_Å3": {"Pd": 17.5, "S": 19.5, "Br": 31.2, "Cl": 25.7}}, "ground_state": {"method": "r²SCAN+rVV10", "program": "our DFT code", "energy_above_hull_meV_per_atom": 18, "magnetic_order": "none"}, "run_times": {"this_property": ["Our DFT code, r²SCAN+rVV10 single point with Bader charges (8 atoms, 216 k-points): 8 s on 16 vCPUs (Intel Xeon)."]}}